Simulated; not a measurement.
{"material": "amorphous Si₇₇B₂₃ oxide", "family": "silicate glasses and oxynitrides", "design": {"base": "Si", "second": "B", "second_percent": 23, "third": null, "third_percent": 0, "fourth": null, "fourth_percent": 0, "nitrogen": 0}, "nominal_atomic_percent": {"B": 7.97, "O": 65.34, "Si": 26.69}, "method": "One cell of this glass, which learned potentials quenched from the melt and DFT then relaxed. One cell's values scatter about the glass's. Springs kept the hot anions from pairing. So fast a quench leaves more disorder than a real glass has, and the composition may really crystallise or unmix. VASP then calculated the cells in r²SCAN+rVV10 at one k-point, without spin. A cell counts as relaxed if no force is over 0.15 eV/Å. A learned potential proposes how the ions follow a strain or a field, and directions in which it slides are pinned. That can leave one cell's modulus a fifth too high. The moduli are Voigt's averages, an upper bound. Neighbours are counted within 1.32 times the cation's usual distance to its three nearest anions, and their means are over the cations. The mean bond length averages each kind of bond's median. The formation energy is from the elements' crystals and molecules, whose runs had their own cutoff and k-meshes, with no correction. The electrons' responses are plain r²SCAN's. The spectrum is of independent electrons on a finer mesh, with the empty bands raised by HSE06's shift. Tauc's line is fitted where α is 30,000 to 200,000 per cm, and no gap is given where it ends well below the cells' lowest transitions. The index is at 633 nm, from ε∞ in a finite field, with that spectrum's dispersion.", "check_against_measurements": {"summary": "Against measurements on dense films and bulk glasses of oxides and oxynitrides, this method's mean error, and its root-mean-square error in a change, were: density 1% low and 5% (45 cases); Young's modulus 18% low and 21% (29 cases); index 1% high and 3% (34 cases); dielectric constant κ 3% low and 37% (76 cases); Tauc gap 13% low and 23% (31 cases, and 1 with no value). Over amorphous materials of all sorts, they were 1% high and 2% for 50 bond lengths, and 1% high and 13% for 53 coordination numbers. No formation energy or thermal conductivity was compared.", "properties": {"density": {"bar": "met", "least_change_taken_as_resolved": "12%"}, "Young's modulus": {"bar": "missed, with an error in a change of 21% (23% among films), against a bar of 11% and 64% for predicting no change", "least_change_taken_as_resolved": "26%"}, "refractive index": {"bar": "missed, with an error in a change of 4.1% among films, against a bar of 3.5% and 19% for predicting no change", "least_change_taken_as_resolved": "7%"}, "dielectric constant κ": {"bar": "missed, with an error in a change of 37% (45% among films), against a bar of 15% and 90% for predicting no change", "least_change_taken_as_resolved": "57%"}, "Tauc gap": {"bar": "missed, with an error in a change of 23%, against a bar of 9% and 39% for predicting no change", "least_change_taken_as_resolved": "26%"}, "mean bond length": {"bar": "missed, with an error in a change of 2.7% among films, against a bar of 2% and 22% for predicting no change", "least_change_taken_as_resolved": "4%"}, "mean coordination number": {"bar": "missed, with an error in a change of 13% (15% among films), against a bar of 10% and 69% for predicting no change", "least_change_taken_as_resolved": "17%"}}}, "caution": "Some of these results are doubtful; see the notes after them.", "atoms_in_the_cell": {"B": 8, "O": 66, "Si": 27}, "density_g_per_cm3": 2.16, "youngs_modulus_gpa": 45.839, "mean_coordination": 3.771, "mean_bond_length_angstrom": 1.573, "formation_energy_ev_per_atom": -2.87, "bulk_modulus_gpa": 31.873, "shear_modulus_gpa": 18.186, "failures": [], "structure_from_the_learned_potential": {"cubic_cell_side_angstrom": 11.364, "positions_angstrom": {"B": [[6.559, 2.655, 3.987], [8.15, 5.473, 7.655], [10.977, 2.063, 9.667], [4.216, 3.546, 4.246], [2.936, 6.001, 9.636], [3.291, 10.907, 4.638], [10.835, 5.413, 10.069], [5.498, 10.156, 4.526]], "O": [[3.327, 9.312, 10.34], [10.96, 4.852, 8.83], [0.518, 6.484, 6.765], [0.885, 1.529, 3.379], [5.732, 4.64, 9.8], [1.694, 6.579, 9.698], [3.387, 6.398, 2.333], [11.252, 3.507, 2.076], [11.085, 4.712, 11.211], [0.699, 1.697, 10.468], [3.184, 4.737, 9.121], [8.383, 0.114, 6.068], [5.497, 8.892, 9.488], [7.469, 3.523, 4.576], [11.205, 2.193, 8.346], [8.983, 2.933, 6.914], [4.167, 9.852, 4.555], [4.876, 2.499, 8.56], [2.468, 11.087, 5.702], [10.547, 10.503, 4.861], [3.965, 2.944, 10.866], [5.216, 2.642, 4.256], [2.103, 4.342, 0.73], [0.765, 6.032, 2.119], [5.127, 8.043, 0.664], [6.938, 1.673, 3.146], [7.019, 1.735, 9.915], [10.529, 6.738, 10.17], [2.925, 3.075, 4.16], [3.786, 9.993, 7.737], [4.574, 4.176, 1.687], [4.007, 6.688, 10.12], [1.337, 10.715, 0.789], [6.372, 0.172, 7.932], [5.924, 11.151, 5.361], [10.976, 9.475, 2.428], [0.254, 8.673, 8.892], [1.932, 6.79, 4.469], [8.151, 1.739, 0.873], [9.546, 1.724, 3.16], [10.814, 0.963, 1.18], [8.034, 3.99, 10.854], [1.833, 8.669, 6.406], [7.948, 5.819, 8.951], [4.509, 4.89, 4.181], [8.143, 10.897, 2.328], [0.649, 8.325, 0.162], [1.372, 10.806, 8.047], [7.194, 4.741, 6.975], [10.969, 10.831, 10.163], [8.843, 8.828, 3.813], [6.633, 2.107, 6.434], [7.059, 6.387, 11.328], [10.781, 1.32, 6.014], [3.27, 0.42, 3.612], [6.305, 9.483, 3.679], [2.895, 2.076, 1.73], [11.129, 8.025, 4.752], [4.737, 0.172, 9.793], [7.513, 8.379, 1.646], [9.69, 2.13, 10.137], [11.253, 3.997, 6.435], [10.22, 10.533, 7.573], [1.934, 8.478, 2.387], [6.013, 6.286, 2.402], [9.323, 5.806, 7.018]], "Si": [[6.457, 7.264, 1.176], [8.231, 2.385, 10.777], [1.961, 6.91, 2.845], [11.357, 10.249, 8.69], [10.402, 9.199, 3.929], [10.866, 5.348, 7.268], [9.987, 11.282, 6.141], [0.596, 4.675, 1.211], [3.379, 3.379, 0.921], [4.485, 8.154, 10.57], [0.896, 9.276, 1.438], [4.43, 3.735, 9.535], [7.694, 9.433, 2.858], [10.571, 2.618, 6.926], [4.646, 5.475, 2.672], [2.479, 1.775, 3.269], [0.336, 0.358, 11.341], [7.165, 5.208, 10.238], [4.351, 10.064, 9.249], [5.761, 1.2, 9.053], [7.599, 3.379, 6.197], [2.361, 10.094, 6.976], [8.243, 1.146, 2.36], [0.504, 7.639, 10.09], [1.029, 7.505, 5.616], [10.989, 1.951, 2.456], [6.866, 0.507, 6.435]]}}, "structure_relaxed_by_dft": {"cubic_cell_side_angstrom": 11.347, "positions_angstrom": {"B": [[6.54, 2.645, 3.982], [8.139, 5.472, 7.637], [10.968, 2.066, 9.651], [4.2, 3.543, 4.248], [2.92, 5.982, 9.634], [3.282, 10.887, 4.631], [10.808, 5.399, 10.062], [5.483, 10.128, 4.51]], "O": [[3.305, 9.296, 10.331], [10.93, 4.843, 8.818], [0.525, 6.479, 6.762], [0.881, 1.502, 3.379], [5.724, 4.634, 9.76], [1.68, 6.569, 9.664], [3.388, 6.388, 2.322], [11.248, 3.495, 2.085], [11.065, 4.701, 11.204], [0.708, 1.701, 10.458], [3.178, 4.73, 9.096], [8.37, 0.116, 6.031], [5.473, 8.853, 9.48], [7.451, 3.52, 4.563], [11.193, 2.184, 8.328], [8.979, 2.937, 6.898], [4.15, 9.821, 4.551], [4.868, 2.486, 8.534], [2.465, 11.084, 5.701], [10.538, 10.485, 4.839], [3.975, 2.942, 10.848], [5.197, 2.633, 4.252], [2.105, 4.34, 0.726], [0.768, 6.026, 2.128], [5.116, 8.058, 0.687], [6.919, 1.662, 3.14], [7.017, 1.736, 9.891], [10.502, 6.726, 10.167], [2.905, 3.075, 4.159], [3.786, 9.98, 7.728], [4.575, 4.168, 1.691], [3.974, 6.658, 10.181], [1.344, 10.706, 0.793], [6.375, 0.163, 7.915], [5.907, 11.124, 5.345], [10.952, 9.45, 2.413], [0.229, 8.659, 8.873], [1.949, 6.783, 4.471], [8.142, 1.743, 0.871], [9.525, 1.721, 3.165], [10.79, 0.96, 1.18], [8.019, 3.994, 10.837], [1.825, 8.668, 6.404], [7.938, 5.824, 8.934], [4.504, 4.887, 4.18], [8.145, 10.876, 2.325], [0.663, 8.311, 0.157], [1.374, 10.793, 8.056], [7.182, 4.736, 6.959], [10.947, 10.827, 10.147], [8.827, 8.804, 3.814], [6.628, 2.102, 6.42], [7.02, 6.383, 11.304], [10.772, 1.324, 5.985], [3.273, 0.419, 3.606], [6.295, 9.462, 3.658], [2.882, 2.076, 1.727], [11.123, 8.008, 4.739], [4.745, 0.162, 9.784], [7.521, 8.368, 1.629], [9.682, 2.14, 10.122], [11.251, 3.996, 6.417], [10.206, 10.531, 7.55], [1.935, 8.472, 2.392], [6.015, 6.284, 2.408], [9.313, 5.803, 6.997]], "Si": [[6.445, 7.262, 1.178], [8.224, 2.39, 10.757], [1.968, 6.903, 2.847], [11.33, 10.238, 8.676], [10.388, 9.176, 3.918], [10.853, 5.342, 7.255], [9.973, 11.271, 6.113], [0.598, 4.667, 1.218], [3.381, 3.374, 0.918], [4.461, 8.134, 10.578], [0.9, 9.263, 1.432], [4.424, 3.725, 9.504], [7.688, 9.414, 2.85], [10.569, 2.616, 6.906], [4.647, 5.469, 2.674], [2.472, 1.769, 3.267], [0.337, 0.362, 11.326], [7.15, 5.209, 10.213], [4.341, 10.04, 9.244], [5.761, 1.193, 9.032], [7.592, 3.377, 6.182], [2.358, 10.09, 6.975], [8.225, 1.144, 2.356], [0.494, 7.627, 10.069], [1.037, 7.494, 5.614], [10.97, 1.942, 2.463], [6.853, 0.5, 6.41]]}}, "notes_on_the_results": {"known_limit": "Over the 6 cells of amorphous Si₇₇B₂₃ oxide, 3 of the 48 B atoms have only two neighbours. The learned potential's fast quench often leaves such atoms, so boron's coordination here, and the properties that depend on it, needn't be a real glass's."}, "run_times": ["melt and quench on the learned potential PET-MAD-S 1.6 (with VASP's single points, to correct its pressure), 5 runs (101 atoms): 4,156 to 7,493 s each on 4 vCPUs (AMD EPYC, Intel Xeon).", "r²SCAN+rVV10 relaxation in VASP, 6 runs (98 to 101 atoms): 208 to 460 s each on 16 vCPUs (AMD EPYC, Intel Xeon).", "r²SCAN response to a field in VASP, 4 runs (101 atoms): 721 to 2,018 s each on 16 vCPUs (AMD EPYC, Intel Xeon).", "r²SCAN response to a field in VASP (again, by damped steps, as the Born charges had missed their sum rule), 3 runs (101 atoms): 1,716 to 2,259 s each on 16 vCPUs (AMD EPYC).", "r²SCAN+rVV10 force constants in VASP, 4 runs (101 atoms): 496 to 609 s each on 16 vCPUs (AMD EPYC).", "r²SCAN+rVV10 elastic constants in VASP, 6 runs (98 to 101 atoms): 674 to 1,132 s each on 16 vCPUs (AMD EPYC, Intel Xeon).", "HSE06 levels in VASP, 4 runs (101 atoms): 117 to 190 s each on 16 vCPUs (AMD EPYC, Intel Xeon).", "r²SCAN optical spectrum in VASP, 4 runs (101 atoms): 394 to 609 s each on 16 vCPUs (AMD EPYC).", "melt and quench on the learned potential PET-MAD-S 1.6 (98 atoms): 6,412 s on 4 vCPUs (AMD EPYC)."]}